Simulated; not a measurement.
{"formula": "CoTiV4O12", "space_group": "C2", "property": "orbital make-up of the electronic states", "method": {"name": "r²SCAN+U (U = 2.3 eV on Co, 1.4 eV on Ti and 1 eV on V), with Löwdin's projections of the states", "program": "our DFT code", "known_error": "In our tests on eleven compounds of Cr to Ni, VASP's U, which acts on other orbitals than our DFT code's, gave the d states 1 to 9 points more of the valence edge, in one made the lowest empty state another band's, and moved the d states' centre up by up to 0.4 eV and the anion's p down by up to 0.6 in the five where those were compared, while another choice of orbitals often changes a share by 10 to 60% of itself."}, "notes": ["Our DFT code projects the states on free atoms' orbitals, made orthogonal by Löwdin's method, and our own script averages over energy, so counts and shares are approximate.", "A shell's centre is the mean energy of the middle 80% of its filled states, over all its element's atoms, and its marks are the means around their 10% and 90% points. Its count includes its share of the bonds, so a formally empty shell has one too.", "What a shell has below the lowest energy that is counted, as in the 2s bands of N, O and F, is left out, so its count can be short.", "Energies are from the valence-band top, and states are counted down to −12 eV. A shell may have gaps between its marks, so its centre is a mean and needn't be a level. Weight in a distant band can pull a mark far out, and the centre too.", "The U lowers the filled states of the shell that it acts on and raises the empty ones, so these figures depend on its size.", "The shares of the highest filled and the lowest empty state are means over any states that are degenerate with them. Those within 0.3 eV can differ, since a flatter band nearby can outweigh that state.", "The rest of the states lies in shells that aren't named, such as most elements' outer s, or in no orbital, as between the atoms. Most metals' empty p shells aren't projected on, so their neighbours' counts and shares take in part of that weight.", "The remaining notes are on the crystal's structure and ground state.", "In our tests on oxides, the gap in r²SCAN with a U missed measured ones by 0.5 eV on average, and was about as often too wide as too narrow.", "r²SCAN+U can choose the wrong magnetic order, or give one to a crystal that really has none."], "caution": "The crystal's structure or ground state is in some doubt; see the notes after the results.", "structure": {"cell": {"a": 10.45, "b": 8.943, "c": 5.51, "beta": 109.31}, "sites": [["Co", "2a", 0, -0.0037, 0], ["Ti", "2b", 0, 0.1627, 0.5], ["V", "4c", 0.2137, 0.6853, 0.0438], ["V", "4c", 0.2193, 0.4776, 0.5703], ["O", "4c", 0.1023, 0.019, 0.3913], ["O", "4c", 0.1117, 0.1629, 0.869], ["O", "4c", 0.1284, 0.3209, 0.4683], ["O", "4c", 0.1471, 0.6183, 0.7357], ["O", "4c", 0.16, 0.5848, 0.25], ["O", "4c", 0.177, 0.8722, 0.0672]], "relaxed_in": "r²SCAN+U (U = 2.3 eV on Co, 1.4 eV on Ti and 1 eV on V)", "starting_structure": "a calculated one from the Alexandria database"}, "values": {"filled_shells": {"Co 3d": {"electrons_per_atom": 7.1, "centre_eV": -3.27, "lower_mark_eV": -6.0, "upper_mark_eV": -1.0}, "Ti 3d": {"electrons_per_atom": 1.8, "centre_eV": -4.85, "lower_mark_eV": -6.0, "upper_mark_eV": -2.6}, "V 3d": {"electrons_per_atom": 2.9, "centre_eV": -4.29, "lower_mark_eV": -5.8, "upper_mark_eV": -0.8}, "O 2p": {"electrons_per_atom": 4.8, "centre_eV": -3.86, "lower_mark_eV": -5.7, "upper_mark_eV": -2.0}}, "shares_within_0.3_eV_of_the_valence_band_top_percent": {"V 3d": 71, "O 2p": 24, "Co 3d": 1, "Ti 3d": 1, "the rest": 2}, "shares_within_0.3_eV_of_the_conduction_band_bottom_percent": {"V 3d": 61, "Ti 3d": 25, "O 2p": 11, "Co 3d": 1, "the rest": 3}, "shares_of_the_highest_filled_state_percent": {"V 3d": 64, "O 2p": 30, "Co 3d": 4, "Ti 3d": 1, "the rest": 1}, "shares_of_the_lowest_empty_state_percent": {"V 3d": 62, "Ti 3d": 28, "O 2p": 6, "the rest": 3}, "other_spins_edge_below_the_valence_band_top_eV": 1.13, "other_spins_edge_above_the_conduction_band_bottom_eV": 0.36, "top_and_bottom_have_opposite_spins": false}, "ground_state": {"method": "r²SCAN+U", "program": "our DFT code", "energy_above_hull_meV_per_atom": 59, "magnetic_order": "ferrimagnetic", "kind_of_order_is_decided_in_this_method": false}, "notes_on_the_results": {"notes": ["The remaining notes are on the crystal's structure and ground state.", "The magnetic order is undecided, since the lowest states are too close to rank with confidence.", "The electrons with a U may settle in several states, and this is the lowest that a search found in this cell."]}, "run_times": {"this_property": ["Our DFT code, r²SCAN+U single point with density of states (18 atoms, 80 k-points, 891-point k-mesh for the density of states, spin-polarised): 2.2 min on 16 vCPUs (AMD EPYC)."]}}